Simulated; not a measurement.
{"formula": "CsGaBr4", "space_group": "Pnma", "property": "dielectric response", "method": {"name": "r²SCAN perturbation theory for the field, and r²SCAN+rVV10 finite displacements for the vibrations, at 0 K", "program": "dft", "known_error": "In our tests against measurements, in r²SCAN, electronic permittivities of main-group and closed-shell compounds were typically 4% too high (65 crystals)."}, "notes": ["The indices and the reflectance, at normal incidence, hold well below the gap and above the vibrations, and the polarisability is by Clausius and Mossotti's relation. A single permittivity is a mean over directions, and the single index and the reflectance follow from the mean electronic permittivity. The principal indices are listed lowest first, and the birefringence is their spread.", "Tensors have x along a and y in the plane of a and b, and a Born tensor is that of the atom at its site's listed position, with a row for each direction of the field. An element's sites are numbered in the structure's order.", "The listed frequencies are harmonic, at Γ and transverse, with each degenerate set given once, and a negative one is imaginary. Stability away from Γ wasn't calculated.", "The remaining notes are on the crystal's structure and ground state.", "The gap of a halide in r²SCAN+rVV10 is typically 25 to 35% too narrow, by our tests."], "caution": "Some of these results are doubtful; see the notes after them.", "values": {"static_permittivity": null, "electronic_permittivity": 2.92, "ionic_permittivity": null, "refractive_index": 1.71, "principal_refractive_indices": [1.705, 1.711, 1.712], "birefringence": 0.008, "reflectance_below_the_gap": 0.069, "electronic_polarisability_Å3_per_formula_unit": 20.5, "static_permittivity_tensor": null, "electronic_permittivity_tensor": [[2.93, 0, 0], [0, 2.93, 0], [0, 0, 2.91]], "born_charges_e": [{"site": "Cs", "mean": 1.36, "tensor": [[1.43, 0, -0.07], [0, 1.32, 0], [-0.05, 0, 1.32]]}, {"site": "Ga", "mean": 2.42, "tensor": [[2.4, 0, 0.14], [0, 2.45, 0], [-0.09, 0, 2.42]]}, {"site": "Br1", "mean": -0.91, "tensor": [[-1.14, 0, 0.38], [0, -0.62, 0], [0.52, 0, -0.99]]}, {"site": "Br2", "mean": -0.93, "tensor": [[-1.37, 0, 0.55], [0, -0.55, 0], [0.51, 0, -0.86]]}, {"site": "Br3", "mean": -0.97, "tensor": [[-0.66, 0, -0.02], [-0.01, -1.3, 0.51], [0.03, 0.45, -0.94]]}], "infrared_active_frequencies_cm-1": [-13, 9, 17, 38, 41, 41, 48, 51, 55, 56, 68, 72, 74, 75, 96, 101, 103, 108, 109, 209, 214, 265, 272, 279, 285, 295], "permittivity_that_each_adds": null, "other_optical_frequencies_cm-1": [10, 13, 14, 14, 24, 26, 27, 31, 32, 32, 34, 34, 40, 42, 43, 45, 45, 46, 48, 54, 63, 71, 75, 76, 77, 80, 81, 92, 98, 99, 101, 107, 107, 109, 210, 213, 264, 269, 271, 273, 283, 286, 290], "highest_polar_longitudinal_frequency_cm-1": 301}, "structure": {"cell": {"a": 12.1, "b": 7.414, "c": 9.825}, "sites": [["Cs", "4c", 0.1807, 0.25, 0.1742], ["Ga", "4c", 0.0731, 0.25, 0.6922], ["Br", "4c", 0.2302, 0.25, 0.5551], ["Br", "4c", 0.4088, 0.25, 0.9302], ["Br", "8d", 0.0824, -0.0018, 0.8352]], "relaxed_in": "r²SCAN+rVV10", "starting_structure": "a calculated one from the Materials Project"}, "ground_state": {"method": "r²SCAN+rVV10", "program": "dft", "energy_above_hull_meV_per_atom": 10, "magnetic_order": "none"}, "notes_on_the_results": {"notes": ["The static permittivity is too unsure to count as a result. A polar vibration, at 13i cm⁻¹, is too near zero to tell whether the crystal would distort, since for such a vibration a real frequency under 20 cm⁻¹ can't be told from an imaginary one. From the electrons and the real vibrations alone, the static permittivity would be 9.99 along a, 5.08 along b and 7.49 along c, with a mean of 7.52.", "The lowest optical vibration's kinetic energy is 80% Br and 19% Cs, and the highest one's 62% Ga and 38% Br.", "By site, the lowest vibration's kinetic energy is 38% Br3, 33% Br2 and 19% Cs.", "The structure's symmetry forbids piezoelectricity.", "The remaining notes are on the crystal's structure and ground state.", "The crystal lies 10 meV per atom above another structure of this formula, one built by analogy with a form of CsFeI₄, in space group P2_1/c."]}, "run_times": {"this_property": ["r²SCAN+rVV10 finite-difference Γ-point phonons with their ground state (24 atoms, 12 k-points): 70 s on 16 vCPUs (AMD EPYC).", "r²SCAN DFPT permittivity and Born charges with their ground state (24 atoms, 12 k-points, further k-points of its own for the field's response): 63 s on 16 vCPUs (AMD EPYC).", "Together these used 35 vCPU-minutes."]}}